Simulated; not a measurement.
{"formula": "LaNpO2S", "space_group": "P3m1", "property": "effective masses", "method": {"name": "r²SCAN without spin–orbit coupling or phonons, as the bare bands' conductivity masses, averaged over each edge's carriers at 300 K", "program": "The DFT code and BoltzTraP2 26.3.1"}, "notes": ["A carrier's mass is the harmonic mean over directions.", "The distance to the next band is the least at one k-point, among the states within 0.1 eV of the edge.", "The masses are averaged over magnetic domains.", "A density-of-states mass is that of one band with both spins which would hold as many carriers.", "The moments are held in their order, which a real crystal may have lost at 300 K. Another order, even of nearly the same energy, can halve or double a heavy mass.", "The calculated cell is nearly 4 copies of a smaller one. That folds the bands, so the next band can be the same one, brought from another wavevector.", "In reality an actinide's 5f bands are much changed by spin–orbit coupling and by correlation, which are left out, so the figures for any edge that is made of them are only a rough guide.", "The remaining notes are on the crystal's structure and ground state.", "A partly filled 5f shell has several states in r²SCAN, and a calculation can end in one that is up to 0.1 eV per atom above the lowest, with another gap and another ranking of the magnetic orders.", "The ground state's moments on neptunium are the spins alone, without the orbital moments that spin–orbit coupling brings. The real moments on neptunium, and their order, may be quite different, or they may vanish.", "r²SCAN puts the filled 5f levels of neptunium too high and the empty ones too low, so the real gap may be much wider than r²SCAN's, as it was by 1.5 to 2 eV in our tests of three dioxides.", "With spin–orbit coupling a gap in r²SCAN is usually too narrow, so it needn't be nearer the real one than the gap without.", "r²SCAN can choose the wrong magnetic order, or give one to a crystal that really has none."], "caution": "Some of these results are doubtful; see the notes after them.", "structure": {"cell": {"a": 3.993, "c": 6.892}, "sites": [["La", "1a", 0, 0, 0], ["Np", "1b", "1/3", "2/3", 0.4412], ["O", "1a", 0, 0, 0.3574], ["O", "1b", "1/3", "2/3", 0.1022], ["S", "1c", "2/3", "1/3", 0.72]], "relaxed_in": "r²SCAN", "starting_structure": "a calculated one from the Open Quantum Materials Database"}, "values": {"electron_mass_mₑ": 0.82, "electron_masses_by_direction_mₑ": {"in the ab plane": 0.71, "along c": 1.2}, "electron_density_of_states_mass_mₑ": 0.8, "effective_density_of_conduction_states_at_300_K_per_cm3": 1.8e+19, "distance_to_the_next_conduction_band_of_its_spin_eV": 0.17, "distance_to_the_conduction_bottom_of_the_other_spin_eV": 0.16, "hole_mass_mₑ": 15, "hole_masses_by_direction_mₑ": {"in the ab plane": 12, "along c": 30}, "hole_density_of_states_mass_mₑ": 13, "effective_density_of_valence_states_at_300_K_per_cm3": 1.2e+21, "distance_to_the_next_valence_band_of_its_spin_eV": 0.0, "distance_to_the_valence_top_of_the_other_spin_eV": 2.38}, "ground_state": {"method": "r²SCAN", "program": "dft", "energy_above_hull_meV_per_atom": 5, "magnetic_order": "ferromagnetic", "kind_of_order_is_decided_in_this_method": false}, "notes_on_the_results": {"notes": ["The gap of these bands, 0.93 eV, is well under HSE06's, 1.82, so their edges may be other states than the real ones, or have other shapes.", "The interpolation failed our checks on a uniform k-mesh of 126 points, so these masses are from one of 360, with any finer points near the band edges.", "The remaining notes are on the crystal's structure and ground state.", "The magnetic order is undecided, since the lowest states are too close to rank with confidence.", "The gap depends on the order: in r²SCAN and on the same k-points, another state, with opposed spins and no net moment, has a gap that is 0.13 eV wider.", "A distortion to a lower symmetry strains the crystal by up to 0.2% and shifts atoms by up to 0.01 Å, which is averaged out in the structure that is given."], "on_the_method": {"known_error": "We have no test on magnets or on bands as narrow as its holes', whose masses depend strongly on the functional, and whose real carriers often hop as small polarons."}}, "run_times": {"this_property": ["r²SCAN single point with band energies, 16 runs (20 atoms, 96 k-points, spin-polarised): from 8.3 min (bands at 105 k-points) to 24 min (bands at 251 k-points) on 16 vCPUs, summing to 3.9 h.", "BoltzTraP2, band interpolation and Boltzmann transport (20 atoms, 21 bands, 563 irreducible k-points): 25 s on 4 vCPUs (Intel Xeon).", "BoltzTraP2, band interpolation and Boltzmann transport (20 atoms, 21 bands, 1,855 irreducible k-points): 1.8 min on 32 vCPUs (Intel Xeon).", "Together these used 64 vCPU-hours."]}}